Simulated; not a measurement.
{"material": "amorphous C₈₁H₁₉ at 2.819 g/cm³", "nominal_atomic_percent": {"C": 81.0, "H": 19.0}, "how_its_cells_were_made": "Learned potentials (NEPs) cooled 6 melts of about 116 atoms (starting temperature 4000 K) at 8.8 to 140 K/ps, at the stated density. Of several coolings of each, the amorphous one of lowest energy was annealed by the learned potential PET-MAD. The amorphous ones were 6 from NEP89. VASP, in r²SCAN+rVV10 without spin, then relaxed each glass's atoms at 0 K. Springs hindered gas molecules from forming while it was hot. The density is an input. So fast a quench leaves far more dangling bonds than a real film has, and the composition may really crystallise or unmix.", "cell": "Number 1 of 6. One cell's values scatter about the glass's.", "atoms_in_the_cell": {"C": 94, "H": 22}, "structure": {"method": "A learned potential's quench, last relaxed in r²SCAN+rVV10 by our DFT code.", "cubic_cell_side_angstrom": 8.786, "positions_angstrom": {"C": [[5.0, 6.02, 1.89], [1.02, 0.53, 8.07], [7.61, 6.49, 3.08], [8.75, 7.06, 3.49], [0.13, 4.23, 3.06], [4.13, 7.48, 4.09], [5.29, 2.82, 4.75], [0.79, 2.74, 6.95], [5.08, 1.31, 4.96], [5.59, 8.55, 6.66], [5.46, 1.8, 0.72], [2.76, 4.74, 3.25], [0.94, 7.45, 6.41], [0.2, 8.24, 7.53], [2.86, 4.15, 4.57], [7.75, 1.71, 0.37], [0.15, 3.76, 4.45], [5.51, 3.78, 3.66], [5.46, 6.1, 6.71], [3.68, 6.28, 8.52], [2.57, 2.72, 0.74], [5.08, 4.95, 5.73], [6.39, 7.22, 3.25], [1.69, 8.71, 1.97], [0.0, 8.47, 3.89], [1.04, 5.13, 7.11], [4.9, 0.09, 3.98], [3.37, 0.26, 7.61], [1.33, 0.16, 4.39], [5.76, 2.84, 8.42], [3.16, 3.96, 7.02], [7.77, 4.43, 5.02], [1.54, 1.61, 7.24], [3.22, 2.47, 2.07], [2.87, 4.21, 0.81], [6.16, 8.56, 3.27], [7.85, 3.78, 0.62], [1.6, 3.92, 6.96], [2.33, 0.41, 3.26], [1.14, 2.6, 0.63], [4.19, 6.74, 7.17], [3.7, 8.49, 3.1], [6.11, 5.43, 7.91], [2.44, 1.94, 3.19], [4.33, 6.85, 1.06], [3.72, 4.69, 8.45], [3.81, 2.56, 6.72], [4.73, 2.21, 1.9], [5.79, 3.55, 6.02], [8.64, 6.39, 8.77], [5.9, 1.18, 6.31], [1.29, 6.37, 0.61], [3.47, 3.95, 2.22], [3.83, 8.11, 1.61], [1.45, 7.2, 1.86], [3.98, 2.28, 5.24], [3.11, 6.24, 6.18], [6.31, 7.3, 6.23], [7.35, 4.95, 7.33], [1.49, 4.89, 1.08], [3.53, 4.81, 5.81], [5.46, 5.17, 4.27], [7.43, 1.47, 6.18], [2.26, 6.84, 8.36], [5.15, 6.41, 3.44], [8.54, 5.47, 7.67], [6.95, 0.83, 2.6], [2.96, 1.5, 7.23], [8.36, 0.5, 2.72], [4.41, 8.21, 7.19], [2.76, 8.66, 1.0], [5.28, 2.5, 7.04], [4.95, 3.71, 2.3], [7.61, 5.02, 2.77], [2.33, 8.41, 8.42], [5.6, 4.69, 1.37], [1.1, 6.44, 2.89], [0.36, 1.34, 0.49], [6.7, 0.97, 1.02], [1.83, 6.35, 6.99], [7.1, 4.61, 1.44], [7.97, 2.72, 6.93], [1.31, 5.02, 2.63], [2.76, 2.63, 4.52], [7.33, 2.8, 8.35], [0.46, 0.61, 1.74], [5.24, 4.37, 8.69], [6.76, 4.55, 3.92], [6.94, 8.29, 0.43], [8.11, 7.73, 8.49], [7.25, 3.9, 6.29], [0.52, 3.79, 0.69], [2.92, 7.09, 4.98], [1.94, 8.15, 5.46]], "H": [[8.07, 5.47, 5.17], [0.18, 6.97, 5.79], [6.51, 7.3, 5.16], [6.34, 6.19, 8.63], [2.53, 0.06, 5.99], [1.42, 2.25, 2.99], [6.11, 8.22, 8.51], [1.06, 4.09, 4.94], [6.76, 1.81, 3.04], [3.2, 5.71, 3.2], [7.29, 7.24, 6.69], [3.17, 2.19, 0.02], [0.04, 3.33, 2.48], [1.07, 1.11, 4.83], [1.95, 2.34, 5.18], [0.09, 2.68, 4.49], [5.03, 1.61, 2.71], [8.04, 8.59, 4.67], [6.74, 7.59, 1.22], [7.97, 0.58, 6.49], [7.65, 1.63, 5.13], [2.3, 6.49, 4.32]]}}, "density": {"method": "It's an input.", "g_per_cm3": 2.82}, "pressure": {"method": "The static pressure at that density, in r²SCAN+rVV10 by our DFT code.", "known_error": "It was within 1.5 GPa of VASP's in 19 films. It depends on the quench, and isn't a prediction of a deposited film's stress.", "caution": "Some of these results are doubtful; see the notes after them.", "gpa": 16.2, "notes_on_the_results": {"caution": ["At this density the quenched network is strongly compressed, so the values below aren't those of a film that is free of stress."]}}, "thermal_conductivity": {"method": "Calculated by the harmonic theory of Allen and Feldman, in r²SCAN+rVV10 without spin, by our plane-wave PAW DFT code. That relaxed the cell's atoms again at its volume, to 0.003 eV/Å, and found its force constants by perturbation theory, at 500 eV and the k-point (¼, ¼, ¼). They were interpolated to 4×4×4 wavevectors. The long-ranged forces of the Born charges are left out in this cell, where the filled and empty levels at that k-point, which may be a defect's, lie within 0.5 eV, and the levels there are smeared by 0.05 eV. A mode's diffusivity sums its couplings to the others by the heat flux, and we gave that sum's delta function a Gaussian's standard deviation of 2.9 meV, which is four spacings of the lower half of the modes. The modes have Bose–Einstein statistics, and the structure is frozen at every temperature. Anharmonicity, the long free paths of sound waves, any electrons' heat and a film's interfaces are left out.", "known_error": "It failed its check, and can read far too low. For 17 films of silicon nitride, silicon and carbon at room temperature, it gave a median 0.7 of the measured value, and 0.4 to 1.0 for eight in ten. It told them apart no better than one constant does. Hydrogenated silicon came out at a third of the measured value, and a bulk diamond-like carbon at under a tenth. Three carbon films read 0.8 to 1.5 at room temperature, and 0.4 to 0.9 at 100 K.", "cautions": ["Some of these results are doubtful; see the notes after them."], "at_300_k_w_per_m_k": 1.82, "along_x_y_and_z_at_300_k_w_per_m_k": [1.91, 1.9, 1.66], "by_temperature_w_per_m_k": {"100 K": 0.414, "150 K": 0.79, "200 K": 1.17, "250 K": 1.52, "300 K": 1.82, "400 K": 2.28, "500 K": 2.6, "600 K": 2.81}, "notes_on_the_results": {"cautions": ["In this cell, halving or doubling the Gaussian changes the value at 300 K by 12%.", "In this cell, halving or doubling the Gaussian changes the value at 100 K by 38%."]}}, "run_times": ["r²SCAN+rVV10 relaxation, perturbation theory and Allen–Feldman sums in our DFT code (116 atoms): 372 s on 16 vCPUs (AMD EPYC)."]}